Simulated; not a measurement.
{"formula": "La6Co2Ru", "space_group": "C2/m", "property": "Bader charges", "method": {"name": "r²SCAN, with Bader's analysis of the density", "program": "our DFT code", "known_error": "In our tests on over 100 crystals, our DFT code's and VASP's mean charges of an element differed by 0.01 e in the median, and by about 0.3 e at most, in perchlorates, where our DFT code's match a calculation with all the electrons."}, "notes": ["Sites are numbered by element in the order of the structure's list, and are given only where an element's atoms differ by 0.05 e or more.", "A Bader charge is not an oxidation state: in a salt it's usually smaller, and in an alloy it also counts how the atoms share the space.", "Our own script averages the atoms' charges, and gives any maximum of the density on a bond between two like atoms of a non-metal or metalloid to those atoms.", "Electrons between the atoms, as in an electride, count as an atom's unless the density has a maximum there.", "The remaining notes are on the crystal's structure and ground state.", "r²SCAN puts the magnetic metals Cr, Fe and Co too low in energy beside many of their compounds, so one that has been made can seem unstable, most of all where that element is among its competing phases."], "caution": "The crystal's structure or ground state is in some doubt; see the notes after the results.", "values": {"mean_charges_e": {"La": 0.81, "Co": -1.56, "Ru": -1.75}, "charges_of_unlike_sites_e": {"La1": 0.82, "La2": 0.65, "La3": 0.97}, "mean_basin_volumes_Å3": {"La": 30.0, "Co": 26.0, "Ru": 29.8}}, "structure": {"cell": {"a": 13.879, "b": 3.97, "c": 9.547, "beta": 84.99}, "sites": [["La", "4i", 0.0767, 0, 0.7147], ["La", "4i", 0.3269, 0, 0.6159], ["La", "4i", 0.3606, 0, 0.9755], ["Co", "4i", 0.2829, 0, 0.2986], ["Ru", "2a", 0, 0, 0]], "relaxed_in": "r²SCAN", "starting_structure": "a calculated one from the Alexandria database"}, "ground_state": {"method": "r²SCAN", "program": "our DFT code", "energy_above_hull_meV_per_atom": 119, "magnetic_order": "none"}, "notes_on_the_results": {"notes": ["The remaining notes are on the crystal's structure and ground state.", "The crystal's relaxation moved far from the starting structure."]}, "run_times": {"this_property": ["Our DFT code, r²SCAN single point with Bader charges (9 atoms, 400 k-points): 24 s on 16 vCPUs (AMD EPYC)."]}}